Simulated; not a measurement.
{"formula": "Rb2BeSe2", "space_group": "Ibam", "property": "relaxed structure and formation energy", "method": {"name": "r²SCAN+rVV10", "program": "dft"}, "notes": ["A learned potential took the relaxation's first steps, and DFT finished it. No distortion of lower symmetry was looked for, except any that an order of spins or orbitals brings, so the crystal may be unstable against one.", "The hull is built from a list of measured and predicted phases of these elements, in the same method. Most of those were relaxed by a learned potential and then loosely by DFT, which in a few left the potential's cell as it was.", "The formation energy is relative to bcc Rb, hcp Be and trigonal Se.", "The gap in r²SCAN+rVV10 is typically 20 to 30% too narrow, by our tests."], "caution": "Some of these results are doubtful; see the notes after them.", "structure": {"cell": {"a": 6.996, "b": 13.397, "c": 6.151}, "sites": [["Rb", "8j", 0.1671, 0.3536, 0], ["Be", "4a", 0, 0, 0.25], ["Se", "8j", 0.1672, 0.0933, 0]], "relaxed_in": "r²SCAN+rVV10", "before_relaxation": {"source": "a calculated one, made by putting other elements into a structure from the Materials Project or the Crystallography Open Database and relaxing it with the learned potential PET-OMat", "space_group": "Ibam", "cell": {"a": 7.133, "b": 13.65, "c": 6.251}, "sites": [["Rb", "8j", 0.1743, 0.3548, 0], ["Be", "4a", 0, 0, 0.25], ["Se", "8j", 0.1645, 0.0919, 0]]}}, "values": {"formation_energy_eV_per_atom": -1.226, "energy_above_hull_meV_per_atom": 0, "cohesive_energy_eV_per_atom": 3.42, "band_gap_eV": 3.0, "gap_is_direct": false, "least_direct_gap_eV": 3.24, "density_g_per_cm3": 3.89, "volume_Å3_per_atom": 28.83, "magnetic_order": "none", "dimensions_of_bonding": 3, "is_polar": false, "nearest_neighbours_Å": {"Be–Se": 2.3, "Rb–Se": 3.36}, "neighbours": {"Rb": "6 Se at 3.36 to 3.57 Å and 2 Be at 3.41 Å", "Be": "4 Se at 2.30 Å [BeSe₄ tetrahedron, angles 96 to 119°]", "Se": "2 Be at 2.30 Å (84° apart) and 6 Rb at 3.36 to 3.57 Å"}, "shortest_distances_of_other_pairs_Å": {"Be–Be": 3.08, "Rb–Rb": 3.86}, "lowest_mixture_of_other_formulas": [{"formula": "Rb2Be3Se4", "space_group": "Ibam", "share_of_atoms": 0.6, "formation_energy_eV_per_atom": -1.13, "structure_is_from": "OQMD"}, {"formula": "Rb2Se", "space_group": "Pnma", "share_of_atoms": 0.4, "formation_energy_eV_per_atom": -1.264, "structure_is_by_analogy": true}], "energy_above_that_mixture_meV_per_atom": -42}, "notes_on_the_results": {"notes": ["Through its 4 Se, Be shares edges with 2 Be. That count leaves out Rb.", "The Rb₂Se in the mixture lies 3 meV per atom below a measured form, which is in space group Fm-3m (COD 1535077).", "Learned potentials relaxed some other structures of this formula and put them higher, and DFT didn't calculate them, so one may still be lower. The nearest is in space group P2_1/c, and is estimated to lie about 10 meV per atom higher.", "The relaxed crystal is itself among the listed phases, one from Alexandria.", "No moments survive from a start with parallel spins.", "The band gap is indirect, from the zone-boundary point k = (0, 1, 0) to Γ. The least direct gap lies at Γ. Here k is in the reciprocal axes of the conventional cell."], "on_the_method": {"known_error": "On compounds with a large volume per atom in our tests, it missed measured formation enthalpies by 0.06 eV per atom and volumes by 1.7% on average. Its competing phases and elements may have used any of our builds. Put on one zero, their energies agreed within 0.13 meV per atom in nine of ten, but about one magnetic run in fifty ended in another state."}}, "run_times": {"relaxation_and_ground_state": ["r²SCAN+rVV10 single point, 2 runs (10 atoms): 12 s (32 k-points, spin-polarised) and 18 s (128 k-points) on 4 vCPUs (Intel Xeon).", "r²SCAN+rVV10 relaxation (10 atoms, 32 k-points, 5 steps): 21 s on 4 vCPUs (Intel Xeon).", "r²SCAN+rVV10 single point with band energies (10 atoms, 32 k-points, bands at 60 k-points): 11 s on 16 vCPUs (Intel Xeon).", "r²SCAN+rVV10 single point with band energies (10 atoms, 32 k-points, bands at 8 k-points): 15 s on 4 vCPUs (Intel Xeon).", "Together these used 7.3 vCPU-minutes."]}}